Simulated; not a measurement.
{"material": "MoS₂ on WS₂", "family": "stacked monolayers of transition-metal dichalcogenides", "design": {"first": "WS2", "second": "MoS2"}, "what": "The band offsets of one monolayer on another. The barrier for an electron is the second sheet's conduction edge less the first's, and for a hole the first's valence edge less the second's. Where a sheet's two faces are of different elements, the one named last faces the other sheet. A polar sheet's free structure may be given either way up. No sheet's stability was tested. Structures are Cartesian, in Å.", "method": "Each free sheet is relaxed in r²SCAN+rVV10 within its structure type, after a rough relaxation in PBEsol. Its band edges against the vacuum are HSE06's, with r²SCAN's shift by spin–orbit coupling. A slightly strained common cell, relaxed in r²SCAN+rVV10, adds the dipole that joining makes. It stands for a twisted or incommensurate stack, on which the spacing and binding depend. The sheets' mixing of states and screening of each other are left out, as are excitons, and an alloy is one ordered cell. All is in VASP, without spin polarisation.", "check_against_measurements": {"summary": "Five measured barriers for electrons, all between dichalcogenides of Mo, W or Pt, were missed by 0.07 eV on average, and the difference between two that share a sheet by 0.13 eV, against 0.29 for predicting no change. Three are differences of excitons' energies that neglect their binding, so are probably too small (Baranowski 2017, Catanzaro 2023, Zhao 2024), one is converted from a valence offset (Li 2021, with Goryca 2019's gaps), and the only one from tunnelling spectra was missed by 0.26 eV (Zhang 2025). No polar sheet, no sheet of Zr, Hf or Pd, and no gap or binding energy was checked.", "properties": {"barrier for electrons": {"bar": "missed, with only five measured junctions and four independent changes, where it asks for six of each (their error in a change was 0.13 eV, against 0.29 for predicting none)", "least_change_taken_as_resolved": "0.3 eV"}}, "failed": {"barrier for holes": "an error in a change of 1.12 eV, against a bar of 0.35 and 1.07 for predicting no change, mostly through three doubtful measurements among nine"}}, "first": {"name": "WS2", "formula": "WS2", "structure_type": "trigonal prisms, like MoS₂", "edges_against_the_facing_vacuum_eV": {"r2SCAN": {"valence": -5.894, "conduction": -3.929}, "HSE06": {"valence": -6.093, "conduction": -3.777}, "HSE06_with_spin_orbit_shift": {"valence": -5.878, "conduction": -3.834}}, "edges_in_this_cell's_zone": ["K", "K"], "gap_eV": 2.044, "least_direct_gap_eV": 2.044, "vacuum_rise_from_far_to_facing_side_eV": -0.0, "before_relaxing": {"symbols": ["S", "W", "S"], "cell": [[3.1702, 0.0, 0.0], [-1.5851, 2.745474, 0.0], [0.0, 0.0, 17.166287]], "positions": [[0.0, 1.830316, 7.0], [0.0, 0.0, 8.583144], [0.0, 1.830316, 10.166287]]}, "relaxed": {"symbols": ["S", "W", "S"], "cell": [[3.173337, 0.0, 0.0], [-1.586668, 2.74819, 0.0], [0.0, 0.0, 17.126216]], "positions": [[-0.0, 1.832127, 7.0], [-0.0, 0.0, 8.563108], [-0.0, 1.832127, 10.126216]]}}, "second": {"name": "MoS2", "formula": "MoS2", "structure_type": "trigonal prisms, like MoS₂", "edges_against_the_facing_vacuum_eV": {"r2SCAN": {"valence": -6.111, "conduction": -4.344}, "HSE06": {"valence": -6.361, "conduction": -4.207}, "HSE06_with_spin_orbit_shift": {"valence": -6.286, "conduction": -4.212}}, "edges_in_this_cell's_zone": ["K", "K"], "gap_eV": 2.074, "least_direct_gap_eV": 2.074, "vacuum_rise_from_far_to_facing_side_eV": 0.0, "before_relaxing": {"symbols": ["S", "Mo", "S"], "cell": [[3.1571, 0.0, 0.0], [-1.57855, 2.734129, 0.0], [0.0, 0.0, 17.153204]], "positions": [[-0.0, 1.822753, 7.0], [0.0, 0.0, 8.576602], [-0.0, 1.822753, 10.153204]]}, "relaxed": {"symbols": ["S", "Mo", "S"], "cell": [[3.174149, 0.0, 0.0], [-1.587075, 2.748894, 0.0], [0.0, 0.0, 17.111484]], "positions": [[-0.0, 1.832596, 7.0], [-0.0, 0.0, 8.555742], [-0.0, 1.832596, 10.111484]]}}, "alignment": "type II, with electrons in MoS₂ and holes in WS₂, 1.69 eV apart", "barriers_from_first_into_second_eV": {"electron": -0.356, "hole": 0.386}, "stack": {"principal_strains": [[0.0001, 0.0001], [-0.0001, -0.0001]], "spacing_A": 3.397, "rigid_binding_meV_per_A2": 17.86, "rise_of_second_sheet_by_the_dipole_eV": 0.022, "before_relaxing": {"symbols": ["S", "W", "S", "S", "W", "S", "S", "W", "S", "S", "W", "S", "S", "W", "S", "S", "W", "S", "S", "W", "S", "S", "Mo", "S", "S", "Mo", "S", "S", "Mo", "S", "S", "Mo", "S", "S", "Mo", "S", "S", "Mo", "S", "S", "Mo", "S"], "cell": [[8.396934, 0.0, 0.0], [4.198467, 7.271959, 0.0], [0.0, 0.0, 23.6397]], "positions": [[8.396935, 4.847973, 7.0], [7.197372, 6.233108, 8.563108], [8.396935, 4.847973, 10.126216], [2.998906, 3.809121, 7.0], [10.196277, 5.194256, 8.563108], [2.998906, 3.809121, 10.126216], [5.997811, 2.77027, 7.0], [4.798248, 4.155405, 8.563108], [5.997811, 2.77027, 10.126216], [8.996716, 1.731419, 7.0], [7.797153, 3.116554, 8.563108], [8.996716, 1.731419, 10.126216], [3.598687, 0.692567, 7.0], [2.399124, 2.077703, 8.563108], [3.598687, 0.692567, 10.126216], [10.796059, 6.925675, 7.0], [5.398029, 1.038851, 8.563108], [10.796059, 6.925675, 10.126216], [5.39803, 5.886824, 7.0], [0.0, 0.0, 8.563108], [5.39803, 5.886824, 10.126216], [10.506277, 4.671689, 16.6397], [9.906496, 6.403108, 15.083958], [10.506277, 4.671689, 13.528216], [7.507372, 3.632838, 16.6397], [6.907591, 5.364256, 15.083958], [7.507372, 3.632838, 13.528216], [1.509562, 1.555135, 16.6397], [9.306715, 3.286554, 15.083958], [1.509562, 1.555135, 13.528216], [4.508467, 2.593986, 16.6397], [3.908686, 4.325405, 15.083958], [4.508467, 2.593986, 13.528216], [6.907591, 0.516284, 16.6397], [6.30781, 2.247703, 15.083958], [6.907591, 0.516284, 13.528216], [8.107153, 6.749391, 16.6397], [3.308905, 1.208851, 15.083958], [8.107153, 6.749391, 13.528216], [5.108248, 5.71054, 16.6397], [0.31, 0.17, 15.083958], [5.108248, 5.71054, 13.528216]]}, "relaxed": {"symbols": ["S", "W", "S", "S", "W", "S", "S", "W", "S", "S", "W", "S", "S", "W", "S", "S", "W", "S", "S", "W", "S", "S", "Mo", "S", "S", "Mo", "S", "S", "Mo", "S", "S", "Mo", "S", "S", "Mo", "S", "S", "Mo", "S", "S", "Mo", "S"], "cell": [[8.396934, 0.0, 0.0], [4.198467, 7.271959, 0.0], [0.0, 0.0, 23.635859]], "positions": [[8.396892, 4.848097, 7.001001], [7.198018, 6.233765, 8.563375], [8.397912, 4.848452, 10.128442], [2.999186, 3.809003, 7.001006], [10.196468, 5.193749, 8.563393], [3.00005, 3.808094, 10.12803], [5.99757, 2.770114, 7.001129], [4.798552, 4.154934, 8.563925], [5.999194, 2.769937, 10.129162], [8.996867, 1.731268, 7.000443], [7.796995, 3.116759, 8.563544], [8.993386, 1.732173, 10.125607], [3.598667, 0.692752, 7.001053], [2.398659, 2.077726, 8.56414], [3.597545, 0.694834, 10.128388], [10.795969, 6.925994, 7.000451], [5.398055, 1.038889, 8.564937], [10.795097, 6.922063, 10.125564], [5.397848, 5.886656, 7.0], [-0.000643, 0.000138, 8.561356], [5.399834, 5.888261, 10.121003], [10.506639, 4.671756, 16.635629], [9.906542, 6.403505, 15.079414], [10.504468, 4.674116, 13.522027], [7.507678, 3.632902, 16.635294], [6.907902, 5.36359, 15.079484], [7.507876, 3.631413, 13.52072], [1.50983, 1.554749, 16.635859], [9.306954, 3.286694, 15.078851], [1.513759, 1.554565, 13.52475], [4.508007, 2.594291, 16.634983], [3.907455, 4.324877, 15.079716], [4.50664, 2.593166, 13.520834], [6.907872, 0.51604, 16.635558], [6.30757, 2.248349, 15.079468], [6.908316, 0.51927, 13.52476], [8.107273, 6.749711, 16.635482], [3.309499, 1.208447, 15.079881], [8.107119, 6.74797, 13.522506], [5.108307, 5.710327, 16.635714], [0.310281, 0.17052, 15.080211], [5.105928, 5.709263, 13.529586]]}}, "run_times": ["r²SCAN+rVV10 relaxation of a free sheet in VASP, on 10×10 k-points, 2 runs (3 atoms): 177 to 214 s each on 16 vCPUs (AMD EPYC).", "r²SCAN and HSE06 bands of a free sheet in VASP, on 18×18 k-points, 2 runs (3 atoms): 207 to 328 s each on 16 vCPUs (AMD EPYC).", "r²SCAN bands of a free sheet with spin–orbit coupling in VASP, on 36×36 k-points, 2 runs (3 atoms): 238 to 400 s each on 16 vCPUs (AMD EPYC).", "r²SCAN+rVV10 search for the stack's spacing in VASP, on 3×3 k-points (42 atoms): 336 s on 16 vCPUs (AMD EPYC).", "r²SCAN+rVV10 relaxation of the stack in VASP, on 3×3 k-points (42 atoms): 1,349 s on 16 vCPUs (AMD EPYC).", "r²SCAN+rVV10 energy and dipole of the stack in VASP, on 3×3 k-points (42 atoms): 739 s on 16 vCPUs (Intel Xeon).", "r²SCAN+rVV10 energy and dipole of the stack's lower sheet in VASP, on 3×3 k-points (21 atoms): 406 s on 16 vCPUs (Intel Xeon).", "r²SCAN+rVV10 energy and dipole of the stack's upper sheet in VASP, on 3×3 k-points (21 atoms): 520 s on 16 vCPUs (Intel Xeon)."]}